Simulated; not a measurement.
{"formula": "YCo(CN)6", "space_group": "P6_3/mmc", "property": "Seebeck coefficient against doping and temperature", "of": {"carriers": "electrons"}, "method": {"name": "Boltzmann equation at a constant relaxation time, on r²SCAN's bands with spin–orbit coupling", "program": "The DFT code and BoltzTraP2 26.3.1", "known_error": "In our only tests with gaps over 1 eV in r²SCAN, on three oxides and TiCoSb, whose gaps reach 2.2 eV, it fell short of all 14 measured coefficients, typically by a third. Our checks add no k-points between the lines that a note describes, so a value can occasionally be off by several times what they show, above all where many bands cross near an edge, as in a supercell."}, "notes": ["Each mass is that of one parabolic band with as many electrons and the same conductivity or Seebeck coefficient.", "The values without an axis are for grains of all orientations side by side.", "While one sign of carrier conducts, the coefficient depends on how the relaxation time changes with energy, and not on its length. The second set of values has scattering in proportion to the density of states, which in doped crystals missed measurements by more, nearly always falling short, and sometimes had the wrong sign.", "Doping only moves the Fermi level in the static crystal's bands, which is crude at 10²¹ per cm³. Phonon drag and polarons are left out, and whether the crystal can be so doped or so heated isn't calculated.", "The remaining notes are on the crystal's structure and ground state.", "The gap in r²SCAN is typically 20 to 30% too narrow, by our tests.", "r²SCAN puts the magnetic metals Cr, Fe and Co too low in energy beside many of their compounds, so this crystal's energy above the hull may be too high."], "caution": "Some of these results are doubtful; see the notes after them.", "values": {"net_doping_per_cm3": [1e+18, 1e+19, 1e+20, 1e+21], "seebeck_coefficient_microvolt_per_K": {"300 K": [-540, -343, -162, -54], "600 K": [-702, -504, -311, -150], "900 K": [-791, -593, -396, -214]}, "seebeck_coefficient_with_scattering_by_density_of_states_microvolt_per_K": {"300 K": [-486, -289, null, 46], "600 K": [-627, -429, -234, -56], "900 K": [-709, -511, -313, -126]}, "seebeck_coefficient_by_axis_microvolt_per_K": {"a": {"300 K": [-535, -338, -156, -51], "600 K": [-698, -500, -307, -148], "900 K": [-790, -592, -396, -214]}, "c": {"300 K": [-548, -351, -172, null], "600 K": [-709, -511, -318, null], "900 K": [null, null, null, null]}}, "conductivity_over_relaxation_time_1e18_per_ohm_m_s": {"300 K": [0.015, 0.15, 1.3, 4.7], "600 K": [0.0045, 0.045, 0.42, 2.7], "900 K": [0.0023, 0.023, 0.23, 1.9]}, "conductivity_over_relaxation_time_by_axis_1e18_per_ohm_m_s": {"a": {"300 K": [0.015, 0.15, 1.2, 4.1], "600 K": [0.0042, 0.041, 0.39, 2.5], "900 K": [0.0021, 0.021, 0.21, 1.7]}, "c": {"300 K": [0.017, 0.17, 1.5, null], "600 K": [0.0052, 0.052, 0.49, null], "900 K": [null, null, null, null]}}, "fermi_level_above_the_conduction_band_bottom_eV": {"300 K": [-0.1, -0.04, 0.03, 0.12], "600 K": [-0.31, -0.19, -0.07, 0.06], "900 K": [-0.55, -0.37, -0.19, -0.01]}, "conductivity_mass_in_electron_masses": {"300 K": [1.8, 1.9, 2.2, 6.0], "600 K": [6.2, 6.3, 6.7, 10], "900 K": [12, 12, 12, 15]}, "seebeck_mass_in_electron_masses": {"300 K": [1.4, 1.4, 1.5, 1.8], "600 K": [2.5, 2.5, 2.6, 3.0], "900 K": [3.3, 3.4, 3.4, 3.6]}, "highest_power_factor_over_relaxation_time_1e10_W_per_m_K2_s": {"300 K": 3.4, "600 K": 6.2, "900 K": 8.6}, "doping_at_that_power_factor_per_cm3": {"300 K": 1e+20, "600 K": 7e+20, "900 K": 1e+21}, "seebeck_coefficient_at_that_power_factor_microvolt_per_K": {"300 K": -165, "600 K": -172, "900 K": -214}, "gap_of_these_bands_eV": 4.71}, "structure": {"cell": {"a": 7.413, "c": 13.001}, "sites": [["Y", "2c", "1/3", "2/3", 0.25], ["Co", "2a", 0, 0, 0], ["C", "12k", 0.1183, 0.2366, 0.0833], ["N", "12k", 0.191, 0.382, 0.136]], "relaxed_in": "r²SCAN", "starting_structure": "a calculated one from the Materials Cloud three-dimensional crystals database, as copied in the data set Massive Atomic Diversity"}, "ground_state": {"method": "r²SCAN", "program": "dft", "energy_above_hull_meV_per_atom": 235, "magnetic_order": "none"}, "notes_on_the_results": {"notes": ["The bands have a gap of 4.71 eV, against a gap of 4.72 eV without spin–orbit coupling.", "The sums count the calculated bands' states within 1.2 eV of the band edges, with BoltzTraP2's limit on the Fermi function's argument (fd._FD_XMAX) set to 60. For the second set, our script finds the mean squared velocity at each energy in bins of 0.005 meV, on up to eight randomly shifted k-meshes.", "BoltzTraP2 interpolated the bands from 42 k-points that symmetry leaves distinct, and misses further points near the edges by about 2 meV. The crystal's lattice planes lie up to 13.0 Å apart, so each k-point near a band edge was put on a line of 12 across the zone, at right angles to those planes. As a check, the sums were repeated with lines of half as many, and with a Fourier series that is smoother from one line to the next, each time with other random shifts. That changes the given tables of Seebeck coefficients and conductivities by 5% or less, with a coefficient's size taken as at least 86 μV/K and at most 500. Any that it changes by over 5%, or doesn't give, is null, as is an axis's coefficient wherever its conductivity is. So is any mass or power factor that rests on one, or itself changes by over 10%, or whose best doping isn't settled.", "The highest power factor is sought among the dopings of 10¹⁷ to 10²¹ per cm³ that give the coefficient the carriers' own sign, and leave the Fermi level within 0.5 eV of the gap. At 900 K it is still rising at one of those limits."]}, "run_times": {"this_property": ["r²SCAN+SOC single point with band energies, 2 runs (28 atoms, 18 k-points): 24 s (bands at 10 k-points) and 55 s (bands at 39 k-points) on 16 vCPUs (AMD EPYC).", "r²SCAN+SOC single point with band energies (28 atoms, 18 k-points, bands at 35 k-points): 71 s on 16 vCPUs (Intel Xeon).", "BoltzTraP2, band interpolation and Boltzmann transport, 3 runs (28 atoms, 22 bands): from 27 s (24 irreducible k-points) to 38 s (42 irreducible k-points) on 4 vCPUs (AMD EPYC), summing to 93 s.", "Together these used 46 vCPU-minutes."]}}